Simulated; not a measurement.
{"formula": "Sr5Sn2As6", "space_group": "Pbam", "property": "refractive index and optical absorption", "method": {"name": "r²SCAN+rVV10 by independent particles, moved to HSE06's gap, without excitons, local fields, phonons or spin–orbit coupling", "program": "dft", "known_error": "In our tests on 54 crystals with direct gaps over 1.2 eV, it missed the refractive index measured below the gap by 3% on average, while Abbe numbers were about a quarter too high, and absorption near the edge was often only half the measured."}, "caution": "Some of these results are doubtful; see the notes after them.", "structure": {"cell": {"a": 12.466, "b": 14.123, "c": 4.248}, "sites": [["Sr", "2a", 0, 0, 0], ["Sr", "4g", 0.1213, 0.2417, 0], ["Sr", "4g", 0.1293, 0.5681, 0], ["Sn", "4h", 0.2143, 0.8955, 0.5], ["As", "4g", 0.1315, 0.8039, 0], ["As", "4h", 0.0768, 0.397, 0.5], ["As", "4h", 0.1702, 0.0774, 0.5]], "relaxed_in": "r²SCAN+rVV10", "starting_structure": "a measured one from the Crystallography Open Database"}, "values": {"refractive_index_at_long_wavelengths": 3.2, "electronic_permittivity": 10.3, "refractive_index_at_589_nm": 3.6, "refractive_index_at_589_nm_by_polarisation": {"along a": 3.55, "along b": 3.56, "along c": 3.7}, "birefringence_at_long_wavelengths": 0.147, "birefringence_at_589_nm": 0.143, "abbe_number": null, "onset_of_direct_absorption_at_1_per_μm_eV": 0.91, "onset_above_band_gap_eV": 0.23, "onset_of_direct_absorption_at_10_per_μm_eV": 1.86, "direct_absorption_at_589_nm_per_μm": 16, "efficiency_of_an_ideal_solar_cell_0.5_μm_thick_by_direct_absorption_percent": 19.1}, "ground_state": {"method": "r²SCAN+rVV10", "program": "dft", "energy_above_hull_meV_per_atom": 0, "magnetic_order": "none"}, "notes_on_the_results": {"notes": ["Every transition is moved up by 0.29 eV, which makes the least direct gap 0.72 eV, as in HSE06. The band gap in HSE06 is 0.68 eV, and without phonons nothing is absorbed between the two.", "The transition across r²SCAN+rVV10's least direct gap, at Γ, is weak: its Kane energy 2|p|²/m is 0.33 eV, as a mean over polarisations (0.00 along a, 0.00 along b and 0.98 along c). The first transition at that point whose mean Kane energy is 1 eV or more lies 0.12 eV higher.", "Some polarisation reaches 1 per μm at 0.87 eV, and at 0.96 eV all of them do, a spread of 0.09 eV. By axis, it is first reached at 0.96 eV along a, 0.87 eV along b and 0.92 eV along c.", "Up to 8 eV, the mean ε₂, smoothed, has a peak of 12 at 4.0 eV.", "Light of 589 nm lies above the direct gap, so the index there is the real part of a complex one, which we haven't tested and which can change fast with the wavelength. The mean index rises by 0.0504 from 656 to 486 nm, for an Abbe number of 51.5, which doesn't count, since the crystal absorbs at or near those wavelengths.", "Sunlight (AM1.5G) offers 61.1 mA/cm² above the band gap of 0.68 eV, of which a film 500 nm thick on a mirror, with no reflection at its front, absorbs 51.7. With only the radiative loss of a perfect absorber with that gap, a film's efficiency would be 19.1%.", "Spin–orbit coupling, which is left out, narrows the least direct gap by 0.06 eV, and may move the onsets by as much.", "The onsets share the error of HSE06's gap. In our tests on 27 semiconductors to which it gave under 1 eV, HSE06 missed the measured gap by 0.2 eV on average.", "The remaining notes are on the crystal's structure and ground state.", "In r²SCAN+rVV10, a gap as narrow as this crystal's is often half the real one, or less."]}, "run_times": {"this_property": ["HSE06 single point with band energies (26 atoms, 12 k-points, bands at 3 k-points): 42 s on 32 vCPUs (AMD EPYC).", "r²SCAN+rVV10 single point with independent-particle optics, 2 runs (26 atoms, 60 k-points): 41 s (1 k-point for the optics, 84 empty bands) and 18 min (182 empty bands) on 16 vCPUs (AMD EPYC).", "Together these used 5.4 vCPU-hours."]}}